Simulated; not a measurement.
{"formula": "Zr6Ti12O", "space_group": "R-3m", "property": "plasma frequency and Fermi velocity", "method": {"name": "r²SCAN", "program": "The DFT code and BoltzTraP2 26.3.1", "known_error": "In our tests on 28 metals, its plasma frequencies missed the measured ones by 13% in the median and were mostly too high, most of all in the magnets Fe and FeSn, at 1.7 and 2.6 times the measured."}, "notes": ["BoltzTraP2 interpolated the bands from 1243 irreducible k-points. The sums over the Fermi surface are at 300 K, without spin–orbit coupling. The plasma frequency is Drude's, unscreened. All electrons are taken to have one mean free path λ, which isn't calculated. Correlations that make electrons heavier are left out."], "structure": {"cell": {"a": 9.167, "c": 14.499}, "sites": [["Zr", "18h", 0.1135, 0.8865, 0.7475], ["Ti", "18h", 0.1074, 0.8926, 0.0832], ["Ti", "18h", 0.1105, 0.8895, 0.4228], ["O", "3a", 0, 0, 0]], "relaxed_in": "r²SCAN", "starting_structure": "a calculated one from the Alexandria database"}, "values": {"plasma_frequency_eV": 2.47, "rms_fermi_velocity_1e5_m_per_s": 2.25, "resistivity_times_mean_free_path_1e-16_ohm_m2": 19.2, "lowest_plasma_frequency_eV": 2.32, "highest_plasma_frequency_eV": 2.74, "resistivity_times_mean_free_path_along_best_axis_1e-16_ohm_m2": 15.0, "resistivity_times_mean_free_path_along_worst_axis_1e-16_ohm_m2": 22.4}, "ground_state": {"method": "r²SCAN", "program": "dft", "energy_above_hull_meV_per_atom": 70, "magnetic_order": "none"}, "notes_on_the_results": {"notes": ["The plasma frequency is 2.32 eV in the ab plane and 2.74 along c, with a root mean square of 2.47. On their own k-mesh, these sums have 0.85 states per eV and atom at the Fermi level.", "The resistivity times λ is 22.4 × 10⁻¹⁶ Ω m² in the ab plane and 15.0 along c, with a harmonic mean of 19.2."]}, "run_times": {"this_property": ["r²SCAN single point with band energies, 10 runs (19 atoms, 175 k-points): from 12 s (bands at 31 k-points) to 89 s (bands at 622 k-points) on 16 vCPUs (AMD EPYC), summing to 8.6 min.", "BoltzTraP2, band interpolation and Boltzmann transport, 5 runs (19 atoms, 14 bands): from 3 s (31 irreducible k-points) to 12 s (1,243 irreducible k-points) on 4 vCPUs (Intel Xeon), summing to 25 s.", "Together these used 2.3 vCPU-hours."]}}